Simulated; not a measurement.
{"formula": "MgFeGe4", "space_group": "I4/mcm", "property": "relaxed structure and formation energy", "method": {"name": "r²SCAN", "program": "dft", "known_error": "On magnetic metals in our tests, it missed measured formation enthalpies by 0.08 eV per atom and volumes by 2% on average. Its competing phases and elements may have used any of our builds. Put on one zero, their energies agreed within 0.13 meV per atom in nine of ten, but about one magnetic run in fifty ended in another state."}, "notes": ["A learned potential took the relaxation's first steps, and DFT finished it. No distortion of lower symmetry was looked for, except any that an order of spins or orbitals brings, so the crystal may be unstable against one.", "The hull is built from a list of measured and predicted phases of these elements, in the same method. Most of those were relaxed by a learned potential and then loosely by DFT, which in a few left the potential's cell as it was.", "In our tests the cohesive energies of 22 transition metals missed by 0.4 eV per atom on average, and a compound carries its elements' errors in proportion.", "The states at the Fermi level are averaged over about 0.1 eV.", "The formation energy is relative to hcp Mg, ferromagnetic bcc Fe and diamond Ge.", "Our list of phases has no other structure of this formula, so none was compared.", "r²SCAN puts the magnetic metals Cr, Fe and Co too low in energy beside many of their compounds, so one that has been made can seem unstable, most of all where that element is among its competing phases. In our tests, the formation energies of CoSb, Co₂P, Zr₂Co, HfCo₂, FeGe, FeSi and Cr₃Si lay about 0.1 to 0.2 eV per atom above measured ones, but those of Pt's alloys with Cr or Fe (CrPt₃, FePt, FePt₃ and Fe₃Pt) lay about as far below.", "r²SCAN can give a metal moments that are too large, or that the real one lacks, and can choose the wrong order."], "structure": {"cell": {"a": 6.053, "c": 10.766}, "sites": [["Mg", "4c", 0, 0, 0], ["Fe", "4a", 0, 0, 0.25], ["Ge", "16l", 0.1511, 0.6511, 0.1496]], "relaxed_in": "r²SCAN", "before_relaxation": {"source": "a guess, made by putting other elements into a structure that a learned potential had relaxed, and scaling its cell", "space_group": "I4/mcm", "cell": {"a": 6.247, "c": 10.824}, "sites": [["Mg", "4c", 0, 0, 0], ["Fe", "4a", 0, 0, 0.25], ["Ge", "16l", 0.1486, 0.6486, 0.1475]]}}, "values": {"formation_energy_eV_per_atom": 0.087, "energy_above_hull_meV_per_atom": 192, "cohesive_energy_eV_per_atom": 3.56, "band_gap_eV": 0.0, "states_at_fermi_level_per_eV_per_atom": 0.19, "unenhanced_sommerfeld_coefficient_mJ_per_K2_per_mol_of_atoms": 0.44, "density_g_per_cm3": 6.24, "volume_Å3_per_atom": 16.44, "magnetic_order": "antiferromagnetic", "kind_of_order_is_decided_in_this_method": true, "net_moment_μB_per_formula_unit": 0.0, "dimensions_of_bonding": 3, "is_polar": false, "nearest_neighbours_Å": {"Fe–Ge": 2.54, "Mg–Fe": 2.69}, "neighbours": {"Mg": "2 Fe at 2.69 Å and 8 Ge at 2.81 Å", "Fe": "8 Ge at 2.54 Å and 2 Mg at 2.69 Å", "Ge": "2 Fe at 2.54 Å, 4 Ge (1 at 2.59, 1 at 2.75 and 2 at 2.83 Å) and 2 Mg at 2.81 Å"}, "lowest_mixture_of_other_formulas": [{"formula": "Ge", "share_of_atoms": 0.528}, {"formula": "Mg2Ge", "space_group": "Fm-3m", "share_of_atoms": 0.25, "formation_energy_eV_per_atom": -0.351, "structure_is_from": "the Materials Project"}, {"formula": "Fe3Ge", "space_group": "Pm-3m", "share_of_atoms": 0.222, "formation_energy_eV_per_atom": -0.075, "structure_is_from": "the Materials Project"}], "energy_above_that_mixture_meV_per_atom": 192}, "notes_on_the_results": {"notes": ["It has no gap, as the valence and conduction bands overlap, by at least 0.46 eV."]}, "run_times": {"relaxation_and_ground_state": ["The learned potential PET-OMat, first guess at the structure, which DFT may not use (12 atoms): 13 s on 4 vCPUs (AMD EPYC).", "r²SCAN single point, 7 runs (12 atoms): from 15 s (200 k-points, light settings) to 41 s (200 k-points, spin-polarised, light settings) on 4 vCPUs (Intel Xeon), summing to 3.3 min.", "r²SCAN single point, 4 runs (24 atoms, spin-polarised): from 7 s (72 k-points, light settings) to 47 s (216 k-points) on 16 vCPUs, summing to 71 s.", "r²SCAN relaxation, 10 runs: from 15 s (12 atoms, 432 k-points, 6 steps) to 64 s (12 atoms, 200 k-points, spin-polarised, 11 steps) on 16 vCPUs, summing to 5.2 min.", "r²SCAN single point with band energies, 4 runs (24 atoms, 216 k-points, spin-polarised): from 39 s (bands at 65 k-points) to 3.2 min (bands at 206 k-points) on 16 vCPUs, summing to 6.7 min.", "Together these used 3.7 vCPU-hours."]}}